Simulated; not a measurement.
{"formula": "TbB2", "space_group": "P6/mmm", "property": "relaxed structure and ground state", "method": {"name": "r²SCAN0", "program": "our DFT code", "in_general": "The crystal is relaxed with density functional theory in our DFT code, a plane-wave PAW code, using r²SCAN0, a hybrid of r²SCAN with a quarter of exact exchange, with spin. DFT starts from a learned potential's guess (PET-MAD or PET-OMat) where that lies near the starting structure, and from the starting structure too where the guess goes far. A few collinear magnetic orders are tried wherever a moment survives, and the relaxation keeps the starting symmetry unless such an order lowers it. All this is at 0 K, for perfectly ordered crystals, without zero-point energy, spin–orbit coupling, a Hubbard U or long-range dispersion forces. Here r²SCAN relaxes each crystal first and searches its magnetic orders. r²SCAN0 then relaxes it again on a coarser k-mesh, and its energy is corrected to the usual mesh by the change that r²SCAN shows between the two. In HSE06, where we tested it, that leaves an error of about 2 meV per atom in an insulator, and up to 20 in a metal. Where both functionals give a crystal no moments and a gap of over 0.15 eV, and r²SCAN shows that the coarser mesh displaces its structure, that is corrected in the same way.", "caveats": ["Holding 4f in the core can leave false steps in formation energy against La and Lu, which keep it in the valence. We haven't measured them in r²SCAN0. A frozen 4f shell overstates the lanthanides' contraction. In our r²SCAN tests against measured cells, insulators' volumes were typically 2% too large with Pr or Nd and 1 to 2% too small with Dy to Tm, against 0.5% too large with Y, La or Lu.", "Our PAW files hold the 4f electrons of Tb in the core, as those of a trivalent ion, so its 4f moments and levels are left out unless a method treats that shell by name."]}, "notes": ["Tb is calculated as trivalent, with its 4f electrons held in the core, so their moment and levels are left out. Its PAW file is pslibrary's, regenerated by Quantum ESPRESSO 7.5's atomic code with an added f projector that was set by agreement with VASP.", "Holding 4f in the core can leave false steps in formation energy against La and Lu, which keep it in the valence. We haven't measured them in r²SCAN0. A frozen 4f shell overstates the lanthanides' contraction. In our r²SCAN tests against measured cells, insulators' volumes were typically 2% too large with Pr or Nd and 1 to 2% too small with Dy to Tm, against 0.5% too large with Y, La or Lu.", "r²SCAN0 began from r²SCAN's result, and ran on a coarser k-mesh. Its energy is corrected to the usual mesh by the change that r²SCAN shows between the two, which in a metal leaves it uncertain by 5 to 20 meV per atom."], "values": {"volume_Å3_per_atom": 12.21, "density_g_per_cm3": 8.19, "formation_energy_eV_per_atom": -0.605, "band_gap_eV": 0.0, "magnetic_order_without_4f_moments": "none"}, "structure": {"cell": {"a": 3.298, "c": 3.887}, "sites": [["Tb", "1a", 0, 0, 0], ["B", "2d", "1/3", "2/3", 0.5]], "relaxed_in": "r²SCAN0", "starting_structure": "a measured one from the Crystallography Open Database", "before_relaxation": {"space_group": "P6/mmm", "cell": {"a": 3.296, "c": 3.889}, "sites": [["Tb", "1a", 0, 0, 0], ["B", "2d", "1/3", "2/3", 0.5]]}}, "measured": ["Measured at an unlisted temperature: a = 3.296 Å and c = 3.889 Å (High Temperatures-High Pressures 22, 453, 1990; COD 1510844). The relaxed volume is 0.1% larger."], "notes_on_the_results": {"notes": ["Relaxed TbB₂: space group P6/mmm, 3 atoms in the primitive cell, 12.21 Å³ per atom, 8.19 g/cm³", "Neighbours: Tb has 12 B at 2.72 Å and 6 Tb at 3.30 Å. B has 3 B at 1.90 Å and 6 Tb at 2.72 Å.", "Formation energy: −0.605 eV per atom, from hcp Tb (space group P6_3/mmc, with weak ferromagnetic 5d moments in r²SCAN0) and α-rhombohedral B (space group R-3m).", "Magnetism: no moments. Tb's 4f moment is left out, since its 4f electrons are held in the core. No lower state with moments came from a search in r²SCAN.", "r²SCAN had relaxed the crystal to 12.29 Å³ per atom.", "Band gap (r²SCAN0): none, so it is a metal."]}, "run_times": {"this_calculation": ["Our DFT code, r²SCAN single point, 6 runs (3 atoms): from 3 s (294 k-points, spin-polarised) to 5 s (6,800 k-points) on 4 vCPUs (AMD EPYC), summing to 21 s.", "Our DFT code, r²SCAN relaxation, 2 runs (3 atoms, 6 steps): 5 s (1,210 k-points) and 8 s (6,800 k-points) on 4 vCPUs (AMD EPYC).", "Our DFT code, r²SCAN0 relaxation (3 atoms, 800 k-points, 6 steps): 2.3 min on 16 vCPUs (AMD EPYC).", "Together these used 39 vCPU-minutes."]}}